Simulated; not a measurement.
{"formula": "BaNiF4", "space_group": "Cmc2_1", "property": "the electronic and static permittivities, Born charges and optical vibrations at Γ", "method": {"name": "the dielectric response, starting from the crystal as relaxed in PBE+U (U = 6.2 eV on Ni)", "program": "our DFT code", "run_in": "PBE+U", "as_run": ["Our DFT code calculated the response to a field and the vibrations at Γ by perturbation theory in PBE+U, for the relaxed crystal, in its magnetic order and averaged over that order's domains."], "by_quantity": ["birefringence: PBE+U, of the electrons alone, at long wavelengths; in size", "refractive index: PBE+U, of the electrons alone, at long wavelengths"], "in_general": "Perturbation theory gives the electronic permittivity and, except in most magnets, the Born charges. Where it can't take the ground state's functional, another stands in. Harmonic vibrations give the ions' part. Against measurements, r²SCAN's electronic permittivity was typically 5% off (HSE06's 2%), at worst 31% high or 66% low, and the top frequency 3%. Across 120 crystals, r²SCAN's static permittivity was typically 4% off below 20, and 21% above. Our DFT code gives the electrons' response and force constants. A repeat uses VASP. Our own scripts take slopes where runs give only forces or Berry phases, impose symmetry and sum rules, find the modes, and apply Gonze and Lee's formulas."}, "notes": ["Our DFT code calculated the response to a field and the vibrations at Γ by perturbation theory in PBE+U, for the relaxed crystal, in its magnetic order and averaged over that order's domains."], "values": {"electronic_permittivity": 2.5, "static_permittivity": 11.8, "refractive_index": 1.58, "birefringence": 0.046, "lowest_optical_vibration_at_Γ_in_cm⁻¹": 46, "highest_vibration_at_Γ_without_the_longitudinal_shift_in_cm⁻¹": 457, "highest_vibration_at_Γ_with_the_longitudinal_shift_in_cm⁻¹": 475}, "structure": {"cell": {"a": 4.205, "b": 14.91, "c": 5.91}, "sites": [["Ba", "4a", 0, 0.1492, 0], ["Ni", "4a", 0, 0.4141, 0.0445], ["F", "4a", 0, 0.0807, 0.5575], ["F", "4a", 0, 0.3016, 0.236], ["F", "4a", 0, 0.3376, 0.768], ["F", "4a", 0, 0.4703, 0.3685]], "relaxed_in": "PBE+U (U = 6.2 eV on Ni)", "starting_structure": "a measured one from the Crystallography Open Database"}, "notes_on_the_results": {"notes": ["Electronic permittivity ε∞, with the ions held: 2.56 along a, 2.42 along b and 2.51 along c, with a mean of 2.50. Well below the gap and above the vibrations, the mean gives a refractive index of 1.580, and the birefringence is 0.046.", "Born charges in e, as means over directions: Ba +2.66 (principal values +2.31, +2.80 and +2.87), Ni +2.15, F1 −1.19 (principal values −1.78, −1.05 and −0.75), F2 −1.23 (principal values −1.42, −1.17 and −1.11), F3 −1.22 (principal values −1.48, −1.23 and −0.94), F4 −1.17 (principal values −1.63, −0.94 and −0.93). For a shift and a field along c they are +2.68, +2.22, −1.02, −1.19, −1.43 and −1.27.", "Static permittivity, with the ions free and the cell held: 8.92 along a, 17.5 along b and 9.05 along c, with a mean of 11.8. Of the 9.32 that the ions add to the mean, 3.73 comes from the vibration at 46 cm⁻¹ (kinetic energy 58% Ba and 33% F) and 1.15 from that at 214 cm⁻¹ (65% F and 34% Ni). The polar vibrations' mean frequency, weighted by what each adds and taken over inverse squares, is 67 cm⁻¹.", "Optical vibrations at Γ, without the longitudinal shift, run from 46 to 457 cm⁻¹, and number 33. The lowest one's kinetic energy is 58% Ba and 33% F, and the highest one's 96% F. With the field that a long polar wave brings, the highest frequency in any direction is 475 cm⁻¹, and that vibration's kinetic energy is 82% F and 17% Ni."]}, "run_times": {"this_calculation": ["Our DFT code, PBE+U DFPT Γ-point phonons, permittivity and Born charges with their ground state (24 atoms, 24 k-points, spin-polarised): 30 min on 16 vCPUs (AMD EPYC)."]}}